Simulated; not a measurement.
{"formula": "LaCoGaN", "space_group": "P4/nmm", "property": "magnetic ground state among collinear orders", "method": {"name": "r²SCAN", "program": "dft", "known_error": "On metals of V to Ni other than oxides and halides in our tests, it told rightly whether a magnet has a net moment or is an antiferromagnet in 82 of 96, made strong magnets' net moments 14% too large on average, and gave moments to 13 of 22 that have no magnetic order. Its competing phases and elements may have used any of our builds. Put on one zero, their energies agreed within 0.13 meV per atom in nine of ten, but about one magnetic run in fifty ended in another state."}, "notes": ["The moments are spins alone, and a site's is that within a sphere whose radius is about 0.4 of its atom's shortest bond.", "Plain r²SCAN's moments in the antiferromagnetic metals that we tested were about right where the measured ones are large, but 1 to 2 μB too high where those are about 2 μB or less. Plain r²SCAN also gives moments, small or large, to many metals that have no magnetic order.", "r²SCAN puts the magnetic metals Cr, Fe and Co too low in energy beside many of their compounds, so this crystal's energy above the hull may be too high."], "caution": "Some of these results are doubtful; see the notes after them.", "structure": {"origin_choice": 2, "cell": {"a": 3.908, "c": 8.47}, "sites": [["La", "2c", 0.25, 0.25, 0.3438], ["Co", "2c", 0.25, 0.25, 0.836], ["Ga", "2a", 0.75, 0.25, 0], ["N", "2c", 0.25, 0.25, 0.6288]], "relaxed_in": "r²SCAN", "starting_structure": "a calculated one from the Alexandria database"}, "values": {"magnetic_order": "antiferromagnetic", "kind_of_order_is_decided_in_this_method": false, "net_moment_μB_per_formula_unit": 0.0, "site_moments_μB": {"Co": [0.45, -0.45]}, "list_of_orders": [{"order": "the ground state's order (spins opposed in half of the Co–Co pairs at 3.91 Å and all at 6.33 Å)", "energy_meV_per_magnetic_atom": -2.2}, {"order": "spins opposed in half of the Co–Co pairs at 3.91 Å and none at 6.33 Å (0.3 μB on Co)", "energy_meV_per_magnetic_atom": -0.9}, {"order": "no moments", "energy_meV_per_magnetic_atom": 0}]}, "ground_state": {"method": "r²SCAN", "program": "dft", "energy_above_hull_meV_per_atom": 69}, "notes_on_the_results": {"notes": ["By their coarse meshes of k-points, the list's energies can be several meV off.", "The magnetic order is undecided, since the lowest states are too close to rank with confidence. The values are for one of them. Spins are opposed in half of the Co–Co pairs at 3.91 Å and in none at 5.53 Å. The spins form alternating (001) layers, 2.8 to 5.7 Å apart. Only some starts reach its moments, and DFT often gives such a metal moments that the real one lacks, so this one's may not be real.", "This is the lowest state found from nine collinear starts. The list's distances and energies, per Co, are from rougher runs with fewer k-points, on the structure relaxed from parallel spins. With the full k-points, and relaxed only where that promised a gain, this state lies 1.1 meV per Co below the state without moments. Relaxing this order promised next to no gain, so its structure is the one to which the parallel start relaxed."]}}